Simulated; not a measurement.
{"formula": "Pb2ZrTiO6", "space_group": "P4mm", "property": "refractive index and optical absorption", "method": {"name": "r²SCAN by independent particles, moved to HSE06's gap, without excitons, local fields, phonons or spin–orbit coupling", "program": "dft", "known_error": "In our tests on 54 crystals with direct gaps over 1.2 eV, it missed the refractive index measured below the gap by 3% on average, while Abbe numbers were about a quarter too high, and absorption near the edge was often only half the measured."}, "notes": ["The onsets share the error of HSE06's gap. In our tests on 25 oxides of early transition metals to which it gave 2 to 4 eV, HSE06 missed the measured gap, mostly an edge of absorption, by 0.4 eV on average, and was usually too wide.", "The remaining notes are on the crystal's structure and ground state.", "The gap in r²SCAN is typically 20 to 30% too narrow, by our tests.", "With spin–orbit coupling a gap in r²SCAN is usually too narrow, so it needn't be nearer the real one than the gap without."], "caution": "Some of these results are doubtful; see the notes after them.", "structure": {"cell": {"a": 5.646, "c": 4.325}, "sites": [["Pb", "2c", 0.5, 0, 0], ["Zr", "1a", 0, 0, 0.4383], ["Ti", "1b", 0.5, 0.5, 0.4484], ["O", "1a", 0, 0, 0.8945], ["O", "1b", 0.5, 0.5, 0.8512], ["O", "4d", 0.2583, 0.2583, 0.3533]], "relaxed_in": "r²SCAN", "starting_structure": "a calculated one from the Materials Project"}, "values": {"refractive_index_at_long_wavelengths": 2.36, "electronic_permittivity": 5.58, "refractive_index_at_589_nm": 2.45, "refractive_index_at_589_nm_by_polarisation": {"across c": 2.46, "along c": 2.45}, "birefringence_at_long_wavelengths": 0.003, "birefringence_at_589_nm": 0.008, "abbe_number": 21, "onset_of_direct_absorption_at_1_per_μm_eV": 3.96, "onset_above_band_gap_eV": 0.49, "onset_of_direct_absorption_at_10_per_μm_eV": 4.45, "direct_absorption_at_589_nm_per_μm": 0, "efficiency_of_an_ideal_solar_cell_0.5_μm_thick_by_direct_absorption_percent": 0.0}, "measured": ["Measured on PbZr0.5Ti0.5O3 (perovskite, P4mm): electronic permittivity 5.64 (film, spectroscopic ellipsometry).", "Measured on PbZr0.5Ti0.5O3 (alloy, P4mm): refractive index 2.54 (film, ellipsometry at 633 nm)."], "ground_state": {"method": "r²SCAN", "program": "dft", "energy_above_hull_meV_per_atom": 21, "magnetic_order": "none"}, "notes_on_the_results": {"notes": ["Every transition is moved up by 0.56 eV, which makes the least direct gap 3.94 eV, as in HSE06. The band gap in HSE06 is 3.47 eV, and without phonons nothing is absorbed between the two.", "The transition across r²SCAN's least direct gap, at M, is allowed: its Kane energy 2|p|²/m is 4.04 eV, as a mean over polarisations (6.1 across c and 0.00 along c). That is summed over the 2 transitions within about 0.03 eV of the lowest.", "The polarisations' onsets lie close together: their spread, from where one reaches 1 per μm to where all do, is 0.01 eV.", "Up to 11 eV, the mean ε₂, smoothed, has a peak of 10 at 6.7 eV.", "Spin–orbit coupling, which is left out, narrows the least direct gap by 0.29 eV, and may move the onsets by as much.", "The remaining notes are on the crystal's structure and ground state.", "The crystal's relaxation began in space group P1 with 10 atoms in the primitive cell, and ended within 0.03 Å of the higher symmetry of space group P4mm."]}, "run_times": {"this_property": ["HSE06 single point with band energies (10 atoms, 64 k-points, bands at 2 k-points): 16 s on 16 vCPUs (AMD EPYC).", "r²SCAN single point with independent-particle optics, 2 runs (10 atoms, 120 k-points): 22 s (1 k-point for the optics, 27 empty bands) and 9.2 min (41 empty bands) on 4 vCPUs (AMD EPYC).", "Together these used 42 vCPU-minutes."]}}